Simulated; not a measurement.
{"formula": "Ba2Au3Ga4Sb", "space_group": "P-4m2", "property": "Mössbauer parameters", "of": {"nucleus": "197Au"}, "method": {"name": "r²SCAN", "program": "dft", "known_error": "Those of linear gold(I) were 11 to 38% too small, and those of square-planar gold(III) up to 1.9 mm/s off, most of all where the measured one is near zero."}, "notes": ["Spin–orbit coupling is left out, which can move the gradients at and beside Au and Sb. In our tests it moved some heavy elements' by next to nothing, and Bi's in Bi₂Se₃ by over half.", "The line was fitted to shifts from −1.47 to +2.45 mm/s, so one outside that range may be further off."], "caution": "Some of these results are doubtful; see the notes after them.", "values": {"sites": {"Au1": {"isomer_shift_mm_per_s": null, "quadrupole_splitting_mm_per_s": -1.15, "Vzz_1e21_V_per_m2": -10.9, "asymmetry": 0, "Vzz_axis": "along c"}, "Au2": {"isomer_shift_mm_per_s": null, "quadrupole_splitting_mm_per_s": -0.05}}}, "structure": {"cell": {"a": 4.661, "c": 10.899}, "sites": [["Ba", "2g", 0, 0.5, 0.2564], ["Au", "1a", 0, 0, 0], ["Au", "2g", 0, 0.5, 0.6172], ["Ga", "1c", 0.5, 0.5, 0.5], ["Ga", "1d", 0, 0, 0.5], ["Ga", "2g", 0, 0.5, 0.8566], ["Sb", "1b", 0.5, 0.5, 0]], "relaxed_in": "r²SCAN", "starting_structure": "a calculated one from the Alexandria database"}, "ground_state": {"method": "r²SCAN", "program": "dft", "energy_above_hull_meV_per_atom": 67, "magnetic_order": "none"}, "notes_on_the_results": {"notes": ["The parameters are for atoms at rest. Velocities are for the γ ray of 77.3 keV. The splitting has the sign of eQVzz, for the ground level's tabulated quadrupole moment Q of +547 mb (Stone, IAEA, INDC(NDS)-0833, 2021). A site's number counts its element's sites in the structure's order.", "At Au1 the isomer shift comes out as +3.49 mm/s.", "At Au2 the isomer shift comes out as +4.45 mm/s.", "At Au2, a coarser mesh of k-points changes the quadrupole splitting by 0.02 mm/s.", "So its gradient, in 10²¹ V/m², isn't given as a value: Vzz = −0.44 at right angles to c and η = 0.58.", "By Löwdin's projections in the DFT code, Au1's d orbitals hold 9.65 electrons, and dxy + dx²−y² − (dxz + dyz)/2 − dz² is +0.01, with z along the axis of Vzz; Au2's d orbitals hold 9.56 electrons, and dxy + dx²−y² − (dxz + dyz)/2 − dz² is +0.01, with z along the axis of Vzz. These counts move charge from anions to cations, so they compare only between sites with like neighbours, and to about 0.03 electron. A positive imbalance makes Vzz more positive, but uneven p orbitals, which aren't counted, often outweigh it.", "The isomer shift is against a source in Pt, from the density at the nucleus by a straight line that is fitted to the measured shifts of 12 sites. It misses those by nearly a fifth of their range, so the shift isn't given as a value."]}, "run_times": {"this_property": ["r²SCAN single point with electric field gradients (10 atoms, 1,620 k-points): 68 s on 4 vCPUs (Intel Xeon).", "r²SCAN single point with electric field gradients on a coarser k-mesh as a check (10 atoms, 768 k-points): 49 s on 4 vCPUs (Intel Xeon).", "r²SCAN single point (10 atoms, 384 k-points): 81 s on 4 vCPUs (Intel Xeon).", "Together these used 13 vCPU-minutes."]}}